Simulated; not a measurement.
{"formula": "MgGaF5", "space_group": "Immm", "property": "refractive index and optical absorption", "method": {"name": "r²SCAN by independent particles, moved to HSE06's gap, without excitons, local fields, phonons or spin–orbit coupling", "program": "dft", "known_error": "In our tests on 54 crystals with direct gaps over 1.2 eV, it missed the refractive index measured below the gap by 3% on average, while Abbe numbers were about a quarter too high, and absorption near the edge was often only half the measured."}, "notes": ["The onsets rest on HSE06's gap, which is too narrow in such halides, and leave out excitons, which lower a real edge and so take back part of that error. In our tests on five, that gap lay from 1.5 eV under the measured edge of absorption to 0.3 above it.", "The remaining notes are on the crystal's structure and ground state.", "The gap of a halide in r²SCAN is typically 25 to 35% too narrow, by our tests."], "structure": {"cell": {"a": 3.668, "b": 6.238, "c": 7.507}, "sites": [["Mg", "2a", 0, 0, 0], ["Ga", "2c", 0.5, 0.5, 0], ["F", "2d", 0.5, 0, 0.5], ["F", "4h", 0, 0.3044, 0.5], ["F", "4i", 0, 0, 0.251]], "relaxed_in": "r²SCAN", "starting_structure": "a calculated one from the Alexandria database"}, "values": {"refractive_index_at_long_wavelengths": 1.39, "electronic_permittivity": 1.94, "refractive_index_at_589_nm": 1.4, "refractive_index_at_589_nm_by_polarisation": {"along a": 1.4, "along b": 1.4, "along c": 1.39}, "birefringence_at_long_wavelengths": 0.011, "birefringence_at_589_nm": 0.011, "abbe_number": 110, "onset_of_direct_absorption_at_1_per_μm_eV": 8.55, "onset_above_band_gap_eV": 0.48, "onset_of_direct_absorption_at_10_per_μm_eV": 9.16, "direct_absorption_at_589_nm_per_μm": 0, "efficiency_of_an_ideal_solar_cell_0.5_μm_thick_by_direct_absorption_percent": 0.0}, "ground_state": {"method": "r²SCAN", "program": "dft", "energy_above_hull_meV_per_atom": 73, "magnetic_order": "none"}, "notes_on_the_results": {"notes": ["Every transition is moved up by 1.48 eV, which makes the least direct gap 8.07 eV, as in HSE06. That is also its band gap.", "The transition across r²SCAN's least direct gap, at Γ, is forbidden or nearly so: its Kane energy 2|p|²/m is under 0.01 eV. The first transition at that point whose mean Kane energy is 1 eV or more lies 0.45 eV higher.", "Direct absorption that is under 1 per μm, but can still matter in a thick piece, begins at the least direct gap of 8.07 eV.", "Some polarisation reaches 1 per μm at 8.52 eV, and at 8.82 eV all of them do, a spread of 0.31 eV. By axis, it is first reached at 8.59 eV along a, 8.52 eV along b and 8.82 eV along c.", "Up to 15 eV, the mean ε₂, smoothed by 0.1 eV, has a peak of 0.99 at 12.5 eV.", "The remaining notes are on the crystal's structure and ground state.", "Another structure of this formula, one built by analogy with a form of BaGaF₅, in space group P2_12_12_1, lies 36 meV per atom below the crystal."]}, "run_times": {"this_property": ["HSE06 single point with band energies (7 atoms, 75 k-points, bands at 4 k-points): 8 s on 16 vCPUs (AMD EPYC).", "r²SCAN single point with independent-particle optics (7 atoms, 256 k-points, 128-point k-mesh for the optics, 52 bands, k·p interpolation between the k-points): 34 s on 4 vCPUs (AMD EPYC).", "r²SCAN single point with independent-particle optics (7 atoms, 256 k-points, 1 k-point for the optics, 16 empty bands): 8 s on 4 vCPUs (AMD EPYC).", "Together these used 4.9 vCPU-minutes."]}}